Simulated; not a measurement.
{"formula": "Cd3TeS2", "space_group": "Fdd2", "property": "relaxed structure and formation energy", "method": {"name": "r²SCAN+rVV10", "program": "dft", "known_error": "On compounds with a large volume per atom in our tests, it missed measured formation enthalpies by 0.06 eV per atom and volumes by 1.7% on average. Its competing phases and elements may have used any of our builds. Put on one zero, their energies agreed within 0.13 meV per atom in nine of ten, but about one magnetic run in fifty ended in another state."}, "notes": ["A learned potential took the relaxation's first steps, and DFT finished it. No distortion of lower symmetry was looked for, except any that an order of spins or orbitals brings, so the crystal may be unstable against one.", "The values with spin–orbit coupling rest on a further run, with no atom moved. All the others leave it out.", "The hull is built from a list of measured and predicted phases of these elements, in the same method. Most of those were relaxed by a learned potential and then loosely by DFT, which in a few left the potential's cell as it was.", "A label such as Cd1 counts that element's sites, in the structure's order.", "The formation energy is relative to hcp Cd, trigonal Te and orthorhombic S₈.", "Our list of phases has no other structure of this formula, so none was compared.", "Without spin–orbit coupling, a narrow gap in r²SCAN+rVV10 of a compound of Sb, Te, Hg or Tl can be too wide as well as too narrow."], "structure": {"cell": {"a": 8.579, "b": 25.74, "c": 12.114}, "sites": [["Cd", "16b", 0.0005, 0.2406, 0], ["Cd", "16b", 0.0184, 0.4186, 0.5164], ["Cd", "16b", 0.0182, 0.0783, 0.511], ["Te", "16b", 0.0017, 0.3295, 0.1331], ["S", "8a", 0, 0, 0.1355], ["S", "8a", 0, 0, 0.6361], ["S", "16b", 0.0006, 0.164, 0.1334]], "relaxed_in": "r²SCAN+rVV10", "before_relaxation": {"source": "a calculated one from the Alexandria database", "space_group": "Fdd2", "cell": {"a": 8.701, "b": 26.124, "c": 12.26}, "sites": [["Cd", "16b", 0.0007, 0.2416, 0], ["Cd", "16b", 0.0172, 0.4182, 0.5161], ["Cd", "16b", 0.0175, 0.0782, 0.5093], ["Te", "16b", 0.0017, 0.3302, 0.1324], ["S", "8a", 0, 0, 0.1348], ["S", "8a", 0, 0, 0.6348], ["S", "16b", 0.0011, 0.1646, 0.1328]]}}, "values": {"formation_energy_eV_per_atom": -0.673, "energy_above_hull_meV_per_atom": 23, "cohesive_energy_eV_per_atom": 2.78, "band_gap_eV": 1.18, "gap_is_direct": true, "least_direct_gap_eV": 1.18, "density_g_per_cm3": 5.25, "volume_Å3_per_atom": 27.87, "magnetic_order": "none", "formation_energy_with_spin_orbit_eV_per_atom": -0.669, "band_gap_with_spin_orbit_eV": 1.08, "least_direct_gap_with_spin_orbit_eV": 1.08, "dimensions_of_bonding": 3, "is_polar": true, "nearest_neighbours_Å": {"Cd–S": 2.53, "Cd–Te": 2.79}, "neighbours": {"Cd1 and Cd2": "3 S at 2.55 to 2.57 Å and 1 Te at 2.80 Å [CdS₃Te tetrahedron, angles 103 to 116°]", "Cd3": "2 S at 2.53 Å (118° apart) and 2 Te at 2.79 and 2.80 Å [CdS₂Te₂ tetrahedron, angles 104 to 118°]", "Te": "4 Cd (1 at 2.79 and 3 at 2.80 Å)", "S1, S2 and S3": "4 Cd at 2.53 to 2.57 Å"}, "shortest_distances_of_other_pairs_Å": {"Cd–Cd": 3.98}, "lowest_mixture_of_other_formulas": [{"formula": "CdS", "space_group": "P6_3mc", "share_of_atoms": 0.667, "formation_energy_eV_per_atom": -0.786, "structure_is_from": "the Materials Project"}, {"formula": "CdTe", "space_group": "F-43m", "share_of_atoms": 0.333, "formation_energy_eV_per_atom": -0.517, "structure_is_from": "the Materials Project"}], "energy_above_that_mixture_meV_per_atom": 23}, "notes_on_the_results": {"notes": ["Through their 1 Te and 3 S, Cd1 and Cd2 each share corners with 12 Cd (Cd–S/Te–Cd 103 to 116°). Through its 2 Te and 2 S, Cd3 shares corners with 12 Cd (Cd–S/Te–Cd 103 to 113°).", "The relaxed crystal is itself among the listed phases, one from Alexandria.", "No moments survive from a start with parallel spins.", "The band gap is direct, at Γ."]}, "run_times": {"relaxation_and_ground_state": ["The learned potential PET-MAD, first guess at the structure, which DFT may not use (24 atoms): 12 s on 4 vCPUs (Intel Xeon).", "r²SCAN+rVV10 single point, 2 runs (24 atoms): 20 s (15 k-points, spin-polarised) and 26 s (75 k-points) on 16 vCPUs (AMD EPYC).", "r²SCAN+rVV10 single point (24 atoms, 15 k-points): 25 s on 4 vCPUs (AMD EPYC).", "r²SCAN+rVV10 relaxation (24 atoms, 15 k-points, 4 steps): 16 s on 16 vCPUs (AMD EPYC).", "r²SCAN+rVV10 single point with band energies (24 atoms, 15 k-points, bands at 33 k-points): 26 s on 16 vCPUs (AMD EPYC).", "r²SCAN+rVV10 single point with band energies (24 atoms, 15 k-points, bands at 4 k-points): 29 s on 4 vCPUs (AMD EPYC).", "r²SCAN+rVV10+SOC single point with band energies (24 atoms, 15 k-points, bands at 7 k-points): 33 s on 16 vCPUs (AMD EPYC).", "Together these used 37 vCPU-minutes."]}}